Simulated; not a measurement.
{"formula": "Ca2MgCl6", "space_group": "C2/m", "property": "band gap", "method": {"name": "HSE06, without phonons or spin–orbit coupling, but for the values that name the coupling", "program": "dft"}, "caution": "The crystal's structure or ground state is in some doubt; see the notes after the results.", "structure": {"cell": {"a": 13.408, "b": 3.913, "c": 9.025, "beta": 100.46}, "sites": [["Ca", "4i", 0.331, 0, 0.6785], ["Mg", "2a", 0, 0, 0], ["Cl", "4i", 0.0259, 0, 0.2797], ["Cl", "4i", 0.3107, 0, 0.3704], ["Cl", "4i", 0.3731, 0, 0.9854]], "relaxed_in": "r²SCAN+rVV10", "starting_structure": "a calculated one from the Alexandria database"}, "values": {"band_gap_eV": 6.53, "gap_type": "direct", "valence_top_at": "Γ", "conduction_bottom_at": "Γ", "least_direct_gap_eV": 6.53, "band_gap_with_spin_orbit_eV": 6.52}, "ground_state": {"method": "r²SCAN+rVV10", "program": "dft", "energy_above_hull_meV_per_atom": 41, "band_gap_eV": 5.76, "magnetic_order": "none"}, "notes_on_the_results": {"notes": ["The gap with spin–orbit coupling is HSE06's, less the 0.01 eV that the coupling takes from the gap in r²SCAN on this structure.", "The remaining notes are on the crystal's structure and ground state.", "Started from a learned potential's guess instead, DFT relaxes the crystal into another form, with space group C2/m and 25.58 Å³ per atom, which is 4 meV per atom lower."], "on_the_method": {"known_error": "In our tests on 19 halides to which it gave over 6 eV, HSE06 was 2 eV narrower than the measured gap on average."}}, "run_times": {"this_property": ["HSE06 single point with band energies (9 atoms, 24 k-points, bands at 4 k-points): 13 s on 16 vCPUs (Intel Xeon).", "r²SCAN single point, 2 runs (9 atoms): 8 s (48 k-points) and 21 s (180 k-points) on 4 vCPUs (Intel Xeon).", "r²SCAN single point with band energies, 2 runs (9 atoms, 48 k-points): 13 s (bands at 21 k-points) and 29 s (bands at 89 k-points) on 4 vCPUs (Intel Xeon).", "r²SCAN+SOC single point with band energies (9 atoms, 48 k-points, with a search for the band edges over many further k-points): 12 s on 16 vCPUs (Intel Xeon).", "Together these used 11 vCPU-minutes.", "Of these, the runs added for a study of the band edges with spin–orbit coupling (methods run: r²SCAN, r²SCAN+SOC) used 7.9 vCPU-minutes.", "A calculation may also rest on runs that weren't added for it."]}}